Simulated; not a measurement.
{"material": "amorphous Al₀.₇Zr₀.₃O₁.₂N₀.₃ on 4H-SiC", "family": "amorphous insulators on GaN and silicon carbide", "design": {"channel": "4H-SiC", "host": "Al", "guest": "Zr", "share": 0.3, "nitrogen": 0.2}, "what": "one periodic stack of amorphous Al₀.₇Zr₀.₃O₁.₂N₀.₃ and 4H-SiC(0001), with two interfaces", "formula": "Al31Zr13C120H24N15O62Si120", "method": "Quenched from the melt with the learned potential PET-MAD, and partly relaxed in r²SCAN with the channel's inner planes held. The barriers use this stack's line-up, HSE06 edges for the channel, and dielectric-dependent PBE0 edges for the vibrating glass. The channel is two mirrored halves, whose backs are capped with hydrogen and face each other across a gap.", "check_against_measurements": {"summary": "Barriers for holes were compared with 18 photoemission values from three groups, mostly of simple oxides on GaN. A change of insulator within one group's values was 0.63 eV off, against 1.03 eV for predicting no change, but among the metal oxides alone it was hardly better than predicting no change. Barriers for electrons failed the same check (1.6 eV off, no better than no change), and oxynitrides, the interface's own dipole and the other properties are unchecked.", "properties": {"barrier for holes": {"bar": "missed, with an error in a change of 0.63 eV, where 0.5 was allowed and predicting no change gives 1.03", "least_change_taken_as_resolved": "0.65 eV"}}, "failed": {"barrier for electrons": "an error in a change of 1.63 eV, against a bar of 0.50 and 1.60 for predicting no change"}}, "known_limit": "Against 12 measured cases on GaN and SiC, ten of this method's conduction edges were within about 0.8 eV, as often high as low. MgO's was about 3 eV too low, and that of an oxide of Al and Ti 1.5 eV too high. So a change in the barrier for electrons between insulators was no better than predicting none.", "caveats": ["By our own rule, a cell is partly crystallised if its cations' strongest Bragg peak is over half a perfect crystal's. Glassy ones have 0.15 to 0.4 of it, and some lie between.", "The hybrid's gaps of these glasses can miss those of real films by about 2 eV either way. Silica's is 9.9 eV against a measured 8.9 (Afanas'ev and Stesmans, 2000), and MgO's barriers on GaN are 2.3 eV for holes and 0.1 for electrons, against a measured 1.2 and 2.8 (Supardan and colleagues, 2019)."], "against_photoemission": "This very pair wasn't compared. In the check's Al₂O₃ on 4H-SiC, the insulator's conduction edge over the channel's valence edge is 0.82 eV below one group's measured value, and the barrier for holes is 0.71 eV above one group's measured value. Nitrogen moves the valence edge, and this design may miss by another amount.", "quench_ps": 13.8, "partly_crystallised": false, "strongest_bragg_peak_of_the_cations": 0.202, "barriers_ev": {"electrons": 0.443, "holes": 1.6}, "r2scan_gap_at_one_k_point_ev": 2.958, "largest_force_left_ev_angstrom": 0.081, "structure_from_learned_potential": {"lattice_angstrom": [[9.228, 5.328, 0.0], [-9.228, 5.328, 0.0], [0.0, 0.0, 44.516]], "sites_fractional": [["Si", 0.0091, 0.5043, 0.6179], ["Si", 0.1702, 0.8327, 0.6173], ["Si", 0.9986, 0.9967, 0.6171], ["Si", 0.1641, 0.3319, 0.6153], ["Si", 0.3356, 0.6678, 0.6151], ["Si", 0.333, 0.1652, 0.6144], ["Si", 0.4995, 0.4957, 0.6136], ["Si", 0.6672, 0.835, 0.6154], ["Si", 0.5014, 0.0058, 0.6172], ["Si", 0.6677, 0.3347, 0.6129], ["Si", 0.8346, 0.6665, 0.6146], ["Si", 0.836, 0.1733, 0.619], ["C", 0.1704, 0.669, 0.6017], ["C", 0.3337, 0.9998, 0.6021], ["C", 0.1657, 0.1653, 0.6019], ["C", 0.3329, 0.4992, 0.6014], ["C", 0.5004, 0.8375, 0.602], ["C", 0.4986, 0.3303, 0.5999], ["C", 0.6669, 0.666, 0.6009], ["C", 0.8352, 0.0038, 0.6032], ["C", 0.6683, 0.1671, 0.602], ["C", 0.8386, 0.501, 0.6017], ["C", 0.0028, 0.833, 0.6021], ["C", 0.0011, 0.3354, 0.6024], ["Si", 0.167, 0.6671, 0.5593], ["Si", 0.3332, 0.9995, 0.5592], ["Si", 0.166, 0.1661, 0.5592], ["Si", 0.3329, 0.4999, 0.5589], ["Si", 0.4999, 0.8346, 0.5594], ["Si", 0.4994, 0.3326, 0.5581], ["Si", 0.6668, 0.6667, 0.5588], ["Si", 0.8339, 0.0012, 0.56], ["Si", 0.6671, 0.166, 0.5594], ["Si", 0.8351, 0.5004, 0.5591], ["Si", 0.0006, 0.8333, 0.5594], ["Si", 0.9998, 0.3336, 0.5596], ["C", 0.1667, 0.5, 0.545], ["C", 0.3333, 0.8333, 0.545], ["C", 0.1667, 1.0, 0.545], ["C", 0.3333, 0.3333, 0.545], ["C", 0.5, 0.6667, 0.545], ["C", 0.5, 0.1667, 0.545], ["C", 0.6667, 0.5, 0.545], ["C", 0.8333, 0.8333, 0.545], ["C", 0.6667, 1.0, 0.545], ["C", 0.8333, 0.3333, 0.545], ["C", 0.0, 0.6667, 0.545], ["C", 0.0, 0.1667, 0.545], ["Si", 0.1667, 0.5, 0.5025], ["Si", 0.3333, 0.8333, 0.5025], ["Si", 0.1667, 1.0, 0.5025], ["Si", 0.3333, 0.3333, 0.5025], ["Si", 0.5, 0.6667, 0.5025], ["Si", 0.5, 0.1667, 0.5025], ["Si", 0.6667, 0.5, 0.5025], ["Si", 0.8333, 0.8333, 0.5025], ["Si", 0.6667, 1.0, 0.5025], ["Si", 0.8333, 0.3333, 0.5025], ["Si", 0.0, 0.6667, 0.5025], ["Si", 0.0, 0.1667, 0.5025], ["C", 0.1667, 0.6667, 0.4883], ["C", 0.3333, 0.0, 0.4883], ["C", 0.1667, 0.1667, 0.4883], ["C", 0.3333, 0.5, 0.4883], ["C", 0.5, 0.8333, 0.4883], ["C", 0.5, 0.3333, 0.4883], ["C", 0.6667, 0.6667, 0.4883], ["C", 0.8333, 0.0, 0.4883], ["C", 0.6667, 0.1667, 0.4883], ["C", 0.8333, 0.5, 0.4883], ["C", 0.0, 0.8333, 0.4883], ["C", 0.0, 0.3333, 0.4883], ["Si", 0.1667, 0.6667, 0.4459], ["Si", 0.3333, 0.0, 0.4459], ["Si", 0.1667, 0.1667, 0.4459], ["Si", 0.3333, 0.5, 0.4459], ["Si", 0.5, 0.8333, 0.4459], ["Si", 0.5, 0.3333, 0.4459], ["Si", 0.6667, 0.6667, 0.4459], ["Si", 0.8333, 0.0, 0.4459], ["Si", 0.6667, 0.1667, 0.4459], ["Si", 0.8333, 0.5, 0.4459], ["Si", 0.0, 0.8333, 0.4459], ["Si", 0.0, 0.3333, 0.4459], ["C", 1.0, 0.5, 0.4319], ["C", 0.1667, 0.8333, 0.4319], ["C", 0.0, 0.0, 0.4319], ["C", 0.1667, 0.3333, 0.4319], ["C", 0.3333, 0.6667, 0.4319], ["C", 0.3333, 0.1667, 0.4319], ["C", 0.5, 0.5, 0.4319], ["C", 0.6667, 0.8333, 0.4319], ["C", 0.5, 1.0, 0.4319], ["C", 0.6667, 0.3333, 0.4319], ["C", 0.8333, 0.6667, 0.4319], ["C", 0.8333, 0.1667, 0.4319], ["Si", 1.0, 0.5, 0.3894], ["Si", 0.1667, 0.8333, 0.3894], ["Si", 0.0, 0.0, 0.3894], ["Si", 0.1667, 0.3333, 0.3894], ["Si", 0.3333, 0.6667, 0.3894], ["Si", 0.3333, 0.1667, 0.3894], ["Si", 0.5, 0.5, 0.3894], ["Si", 0.6667, 0.8333, 0.3894], ["Si", 0.5, 1.0, 0.3894], ["Si", 0.6667, 0.3333, 0.3894], ["Si", 0.8333, 0.6667, 0.3894], ["Si", 0.8333, 0.1667, 0.3894], ["C", 0.1667, 0.6667, 0.3752], ["C", 0.3333, 0.0, 0.3752], ["C", 0.1667, 0.1667, 0.3752], ["C", 0.3333, 0.5, 0.3752], ["C", 0.5, 0.8333, 0.3752], ["C", 0.5, 0.3333, 0.3752], ["C", 0.6667, 0.6667, 0.3752], ["C", 0.8333, 0.0, 0.3752], ["C", 0.6667, 0.1667, 0.3752], ["C", 0.8333, 0.5, 0.3752], ["C", 0.0, 0.8333, 0.3752], ["C", 0.0, 0.3333, 0.3752], ["H", 0.1667, 0.6667, 0.3512], ["H", 0.3333, 0.0, 0.3512], ["H", 0.1667, 0.1667, 0.3512], ["H", 0.3333, 0.5, 0.3512], ["H", 0.5, 0.8333, 0.3512], ["H", 0.5, 0.3333, 0.3512], ["H", 0.6667, 0.6667, 0.3512], ["H", 0.8333, 0.0, 0.3512], ["H", 0.6667, 0.1667, 0.3512], ["H", 0.8333, 0.5, 0.3512], ["H", 0.0, 0.8333, 0.3512], ["H", 0.0, 0.3333, 0.3512], ["Si", 0.9982, 0.5007, 0.9988], ["Si", 0.1698, 0.8382, 0.0002], ["Si", 0.0021, 0.0067, 0.9992], ["Si", 0.1665, 0.3391, 0.9997], ["Si", 0.3368, 0.6738, 0.9997], ["Si", 0.3366, 0.1736, 0.9991], ["Si", 0.5007, 0.5019, 0.0009], ["Si", 0.6684, 0.841, 0.9997], ["Si", 0.5038, 0.0046, 0.9996], ["Si", 0.6635, 0.3358, 0.9983], ["Si", 0.8313, 0.671, 0.0008], ["Si", 0.8346, 0.1715, 0.0004], ["C", 0.1666, 0.6697, 0.0132], ["C", 0.3362, 0.0054, 0.013], ["C", 0.169, 0.1721, 0.013], ["C", 0.3339, 0.5043, 0.0135], ["C", 0.5015, 0.8389, 0.0145], ["C", 0.4993, 0.336, 0.0147], ["C", 0.6655, 0.6712, 0.0144], ["C", 0.8365, 0.0046, 0.0142], ["C", 0.667, 0.1709, 0.0139], ["C", 0.8324, 0.5029, 0.013], ["C", 0.002, 0.8382, 0.0135], ["C", 0.001, 0.3371, 0.0143], ["Si", 0.1664, 0.6671, 0.0561], ["Si", 0.3342, 0.0011, 0.0562], ["Si", 0.1671, 0.1677, 0.0561], ["Si", 0.3333, 0.5006, 0.0563], ["Si", 0.5004, 0.8345, 0.0566], ["Si", 0.4998, 0.3335, 0.0566], ["Si", 0.6663, 0.6674, 0.0566], ["Si", 0.834, 0.0007, 0.0564], ["Si", 0.6665, 0.1673, 0.0563], ["Si", 0.833, 0.5, 0.0559], ["Si", 0.0003, 0.8342, 0.0564], ["Si", 0.0001, 0.3339, 0.0565], ["C", 0.1667, 0.5, 0.0706], ["C", 0.3333, 0.8333, 0.0706], ["C", 0.1667, 1.0, 0.0706], ["C", 0.3333, 0.3333, 0.0706], ["C", 0.5, 0.6667, 0.0706], ["C", 0.5, 0.1667, 0.0706], ["C", 0.6667, 0.5, 0.0706], ["C", 0.8333, 0.8333, 0.0706], ["C", 0.6667, 1.0, 0.0706], ["C", 0.8333, 0.3333, 0.0706], ["C", 0.0, 0.6667, 0.0706], ["C", 0.0, 0.1667, 0.0706], ["Si", 0.1667, 0.5, 0.1131], ["Si", 0.3333, 0.8333, 0.1131], ["Si", 0.1667, 1.0, 0.1131], ["Si", 0.3333, 0.3333, 0.1131], ["Si", 0.5, 0.6667, 0.1131], ["Si", 0.5, 0.1667, 0.1131], ["Si", 0.6667, 0.5, 0.1131], ["Si", 0.8333, 0.8333, 0.1131], ["Si", 0.6667, 1.0, 0.1131], ["Si", 0.8333, 0.3333, 0.1131], ["Si", 0.0, 0.6667, 0.1131], ["Si", 0.0, 0.1667, 0.1131], ["C", 0.1667, 0.6667, 0.1273], ["C", 0.3333, 0.0, 0.1273], ["C", 0.1667, 0.1667, 0.1273], ["C", 0.3333, 0.5, 0.1273], ["C", 0.5, 0.8333, 0.1273], ["C", 0.5, 0.3333, 0.1273], ["C", 0.6667, 0.6667, 0.1273], ["C", 0.8333, 0.0, 0.1273], ["C", 0.6667, 0.1667, 0.1273], ["C", 0.8333, 0.5, 0.1273], ["C", 0.0, 0.8333, 0.1273], ["C", 0.0, 0.3333, 0.1273], ["Si", 0.1667, 0.6667, 0.1697], ["Si", 0.3333, 0.0, 0.1697], ["Si", 0.1667, 0.1667, 0.1697], ["Si", 0.3333, 0.5, 0.1697], ["Si", 0.5, 0.8333, 0.1697], ["Si", 0.5, 0.3333, 0.1697], ["Si", 0.6667, 0.6667, 0.1697], ["Si", 0.8333, 0.0, 0.1697], ["Si", 0.6667, 0.1667, 0.1697], ["Si", 0.8333, 0.5, 0.1697], ["Si", 0.0, 0.8333, 0.1697], ["Si", 0.0, 0.3333, 0.1697], ["C", 1.0, 0.5, 0.1837], ["C", 0.1667, 0.8333, 0.1837], ["C", 0.0, 0.0, 0.1837], ["C", 0.1667, 0.3333, 0.1837], ["C", 0.3333, 0.6667, 0.1837], ["C", 0.3333, 0.1667, 0.1837], ["C", 0.5, 0.5, 0.1837], ["C", 0.6667, 0.8333, 0.1837], ["C", 0.5, 1.0, 0.1837], ["C", 0.6667, 0.3333, 0.1837], ["C", 0.8333, 0.6667, 0.1837], ["C", 0.8333, 0.1667, 0.1837], ["Si", 1.0, 0.5, 0.2262], ["Si", 0.1667, 0.8333, 0.2262], ["Si", 0.0, 0.0, 0.2262], ["Si", 0.1667, 0.3333, 0.2262], ["Si", 0.3333, 0.6667, 0.2262], ["Si", 0.3333, 0.1667, 0.2262], ["Si", 0.5, 0.5, 0.2262], ["Si", 0.6667, 0.8333, 0.2262], ["Si", 0.5, 1.0, 0.2262], ["Si", 0.6667, 0.3333, 0.2262], ["Si", 0.8333, 0.6667, 0.2262], ["Si", 0.8333, 0.1667, 0.2262], ["C", 0.1667, 0.6667, 0.2404], ["C", 0.3333, 0.0, 0.2404], ["C", 0.1667, 0.1667, 0.2404], ["C", 0.3333, 0.5, 0.2404], ["C", 0.5, 0.8333, 0.2404], ["C", 0.5, 0.3333, 0.2404], ["C", 0.6667, 0.6667, 0.2404], ["C", 0.8333, 0.0, 0.2404], ["C", 0.6667, 0.1667, 0.2404], ["C", 0.8333, 0.5, 0.2404], ["C", 0.0, 0.8333, 0.2404], ["C", 0.0, 0.3333, 0.2404], ["H", 0.1667, 0.6667, 0.2644], ["H", 0.3333, 0.0, 0.2644], ["H", 0.1667, 0.1667, 0.2644], ["H", 0.3333, 0.5, 0.2644], ["H", 0.5, 0.8333, 0.2644], ["H", 0.5, 0.3333, 0.2644], ["H", 0.6667, 0.6667, 0.2644], ["H", 0.8333, 0.0, 0.2644], ["H", 0.6667, 0.1667, 0.2644], ["H", 0.8333, 0.5, 0.2644], ["H", 0.0, 0.8333, 0.2644], ["H", 0.0, 0.3333, 0.2644], ["Al", 0.0168, 0.8501, 0.6749], ["N", 0.068, 0.3807, 0.7292], ["O", 0.0172, 0.0131, 0.9617], ["O", 0.3337, 0.9796, 0.7807], ["Zr", 0.6784, 0.2064, 0.6818], ["O", 0.404, 0.7857, 0.8494], ["O", 0.8919, 0.7619, 0.7054], ["O", 0.8277, 0.1677, 0.964], ["O", 0.6556, 0.4983, 0.9158], ["O", 0.6721, 0.7726, 0.8593], ["Zr", 0.6381, 0.6797, 0.9372], ["Al", 0.1828, 0.6729, 0.676], ["N", 0.4912, 0.3611, 0.7533], ["N", 0.2018, 0.2213, 0.8625], ["Al", 0.8257, 0.7739, 0.8743], ["O", 0.4638, 0.1084, 0.7068], ["Al", 0.6827, 0.4259, 0.7668], ["O", 0.1685, 0.323, 0.6528], ["Al", 0.1753, 0.5829, 0.7339], ["O", 0.51, 0.0052, 0.9614], ["O", 0.9574, 0.064, 0.723], ["O", 0.763, 0.624, 0.7495], ["O", 0.4917, 0.7013, 0.9088], ["Al", 0.4893, 0.7127, 0.8686], ["O", 0.7344, 0.5246, 0.8015], ["Al", 0.6854, 0.0228, 0.9447], ["O", 0.658, 0.3455, 0.6495], ["O", 0.6154, 0.959, 0.8003], ["O", 0.859, 0.1772, 0.7734], ["O", 0.6398, 0.33, 0.9626], ["Al", 0.7997, 0.0532, 0.7426], ["O", 0.2493, 0.289, 0.7039], ["Al", 0.5858, 0.2456, 0.8744], ["O", 0.0074, 0.8737, 0.7619], ["Zr", 0.3502, 0.012, 0.9308], ["Al", 0.6263, 0.8117, 0.7872], ["O", 0.1587, 0.3407, 0.9622], ["O", 0.3216, 0.7136, 0.7087], ["N", 0.8654, 0.1326, 0.8445], ["Al", 0.6756, 0.5061, 0.6691], ["O", 0.8577, 0.4577, 0.7526], ["N", 0.4946, 0.4842, 0.6529], ["O", 0.2216, 0.3775, 0.7942], ["Al", 0.5142, 0.3484, 0.9382], ["O", 0.9676, 0.9252, 0.8584], ["O", 0.3421, 0.6636, 0.6529], ["Al", 0.3467, 0.7085, 0.9259], ["N", 0.0079, 0.2553, 0.9098], ["O", 0.0642, 0.6343, 0.7106], ["N", 0.8377, 0.198, 0.6573], ["Al", 0.8825, 0.5808, 0.7213], ["O", 0.1776, 0.8535, 0.9625], ["Al", 0.4785, 0.7174, 0.7258], ["O", 0.3454, 0.6833, 0.9636], ["O", 0.429, 0.5311, 0.8576], ["Al", 0.8032, 0.5148, 0.8951], ["O", 0.8273, 0.6882, 0.964], ["Zr", 0.6197, 0.5805, 0.832], ["Zr", 0.0012, 0.8333, 0.9368], ["Al", 0.3243, 0.3232, 0.6681], ["O", 0.0136, 0.7414, 0.8056], ["O", 0.6931, 0.0529, 0.9066], ["O", 0.0431, 0.5244, 0.6539], ["O", 0.9116, 0.3779, 0.8087], ["Zr", 0.1591, 0.9575, 0.7982], ["O", 0.1648, 0.9783, 0.701], ["Al", 0.1526, 0.0315, 0.8693], ["O", 0.354, 0.5749, 0.75], ["O", 0.3324, 0.169, 0.6529], ["N", 0.8006, 0.6047, 0.8592], ["O", 0.4923, 0.1939, 0.9093], ["Al", 0.3806, 0.3634, 0.8746], ["O", 0.2239, 0.1273, 0.7567], ["Al", 0.2998, 0.5671, 0.7886], ["O", 0.9983, 0.981, 0.6535], ["Zr", 0.0078, 0.2432, 0.6944], ["O", 0.9769, 0.6557, 0.9094], ["O", 0.9961, 0.4868, 0.9626], ["O", 0.0482, 0.0721, 0.8101], ["Zr", 0.0903, 0.2557, 0.8304], ["O", 0.3446, 0.1819, 0.9613], ["Al", 0.8413, 0.1834, 0.8864], ["O", 0.7368, 0.4439, 0.6994], ["Al", 0.8686, 0.9621, 0.83], ["O", 0.4963, 0.0328, 0.6545], ["Al", 0.0781, 0.9992, 0.7325], ["N", 0.5614, 0.6385, 0.7031], ["O", 0.7761, 0.1584, 0.7147], ["Al", 0.0593, 0.4041, 0.9377], ["N", 0.6668, 0.8522, 0.9615], ["Zr", 0.3013, 0.3499, 0.7475], ["O", 0.528, 0.3574, 0.8565], ["O", 0.362, 0.3477, 0.9145], ["Al", 0.3857, 0.9299, 0.8592], ["Al", 0.7285, 0.7352, 0.7235], ["O", 0.6216, 0.2345, 0.7789], ["O", 0.4804, 0.648, 0.8018], ["Al", 0.961, 0.3785, 0.7669], ["Al", 0.8619, 0.726, 0.7826], ["O", 0.8247, 0.8048, 0.9123], ["O", 0.6481, 0.817, 0.6512], ["N", 0.7724, 0.7986, 0.8057], ["N", 0.179, 0.8352, 0.6572], ["N", 0.158, 0.0068, 0.9106], ["Zr", 0.4397, 0.1462, 0.7517], ["O", 0.7797, 0.3403, 0.8816], ["O", 0.5497, 0.1002, 0.8504], ["N", 0.312, 0.8431, 0.9022], ["O", 0.0868, 0.6004, 0.857], ["N", 0.6614, 0.8519, 0.7456], ["Al", 0.5069, 0.6602, 0.6667], ["Al", 0.3251, 0.0183, 0.6771], ["Zr", 0.9322, 0.5584, 0.8294], ["O", 0.2431, 0.9649, 0.8455], ["O", 0.1435, 0.5745, 0.775], ["O", 0.5092, 0.4976, 0.9637], ["Zr", 0.7146, 0.155, 0.8119], ["Al", 0.1357, 0.6692, 0.8927], ["O", 0.8294, 0.6607, 0.6518], ["Zr", 0.1494, 0.1974, 0.9264], ["O", 0.1794, 0.5586, 0.9148]]}, "structure_after_r2scan": {"lattice_angstrom": [[9.228, 5.328, 0.0], [-9.228, 5.328, 0.0], [0.0, 0.0, 44.516]], "sites_fractional": [["Si", 0.0075, 0.5021, 0.6177], ["Si", 0.169, 0.83, 0.6171], ["Si", 0.9975, 0.9943, 0.6172], ["Si", 0.1629, 0.3298, 0.6153], ["Si", 0.3343, 0.6654, 0.6151], ["Si", 0.3322, 0.1631, 0.6145], ["Si", 0.4981, 0.4932, 0.6136], ["Si", 0.6658, 0.8324, 0.6156], ["Si", 0.5003, 0.0032, 0.6168], ["Si", 0.6665, 0.3327, 0.6132], ["Si", 0.8331, 0.6643, 0.6149], ["Si", 0.8354, 0.1709, 0.6189], ["C", 0.1694, 0.6669, 0.6015], ["C", 0.3325, 0.9979, 0.602], ["C", 0.1648, 0.1633, 0.6021], ["C", 0.3318, 0.4971, 0.6014], ["C", 0.4996, 0.8353, 0.602], ["C", 0.4978, 0.3284, 0.5999], ["C", 0.666, 0.6642, 0.601], ["C", 0.834, 0.0011, 0.6033], ["C", 0.6676, 0.1656, 0.602], ["C", 0.8372, 0.4992, 0.6019], ["C", 0.0014, 0.8307, 0.6022], ["C", 0.0002, 0.3335, 0.6023], ["Si", 0.167, 0.6668, 0.5592], ["Si", 0.333, 0.9992, 0.5592], ["Si", 0.1658, 0.1657, 0.5593], ["Si", 0.3326, 0.4995, 0.5589], ["Si", 0.4997, 0.8342, 0.5594], ["Si", 0.4992, 0.3322, 0.5582], ["Si", 0.6666, 0.6663, 0.5589], ["Si", 0.8336, 0.0007, 0.5601], ["Si", 0.667, 0.1658, 0.5594], ["Si", 0.8349, 0.5, 0.5592], ["Si", 0.0004, 0.8328, 0.5595], ["Si", 0.9997, 0.3332, 0.5596], ["C", 0.1667, 0.5, 0.545], ["C", 0.3333, 0.8333, 0.545], ["C", 0.1667, 1.0, 0.545], ["C", 0.3333, 0.3333, 0.545], ["C", 0.5, 0.6667, 0.545], ["C", 0.5, 0.1667, 0.545], ["C", 0.6667, 0.5, 0.545], ["C", 0.8333, 0.8333, 0.545], ["C", 0.6667, 1.0, 0.545], ["C", 0.8333, 0.3333, 0.545], ["C", 0.0, 0.6667, 0.545], ["C", 0.0, 0.1667, 0.545], ["Si", 0.1667, 0.5, 0.5025], ["Si", 0.3333, 0.8333, 0.5025], ["Si", 0.1667, 1.0, 0.5025], ["Si", 0.3333, 0.3333, 0.5025], ["Si", 0.5, 0.6667, 0.5025], ["Si", 0.5, 0.1667, 0.5025], ["Si", 0.6667, 0.5, 0.5025], ["Si", 0.8333, 0.8333, 0.5025], ["Si", 0.6667, 1.0, 0.5025], ["Si", 0.8333, 0.3333, 0.5025], ["Si", 0.0, 0.6667, 0.5025], ["Si", 0.0, 0.1667, 0.5025], ["C", 0.1667, 0.6667, 0.4883], ["C", 0.3333, 0.0, 0.4883], ["C", 0.1667, 0.1667, 0.4883], ["C", 0.3333, 0.5, 0.4883], ["C", 0.5, 0.8333, 0.4883], ["C", 0.5, 0.3333, 0.4883], ["C", 0.6667, 0.6667, 0.4883], ["C", 0.8333, 0.0, 0.4883], ["C", 0.6667, 0.1667, 0.4883], ["C", 0.8333, 0.5, 0.4883], ["C", 0.0, 0.8333, 0.4883], ["C", 0.0, 0.3333, 0.4883], ["Si", 0.1667, 0.6667, 0.4459], ["Si", 0.3333, 0.0, 0.4459], ["Si", 0.1667, 0.1667, 0.4459], ["Si", 0.3333, 0.5, 0.4459], ["Si", 0.5, 0.8333, 0.4459], ["Si", 0.5, 0.3333, 0.4459], ["Si", 0.6667, 0.6667, 0.4459], ["Si", 0.8333, 0.0, 0.4459], ["Si", 0.6667, 0.1667, 0.4459], ["Si", 0.8333, 0.5, 0.4459], ["Si", 0.0, 0.8333, 0.4459], ["Si", 0.0, 0.3333, 0.4459], ["C", 1.0, 0.5, 0.4319], ["C", 0.1667, 0.8333, 0.4319], ["C", 0.0, 0.0, 0.4319], ["C", 0.1667, 0.3333, 0.4319], ["C", 0.3333, 0.6667, 0.4319], ["C", 0.3333, 0.1667, 0.4319], ["C", 0.5, 0.5, 0.4319], ["C", 0.6667, 0.8333, 0.4319], ["C", 0.5, 1.0, 0.4319], ["C", 0.6667, 0.3333, 0.4319], ["C", 0.8333, 0.6667, 0.4319], ["C", 0.8333, 0.1667, 0.4319], ["Si", 1.0, 0.5, 0.3894], ["Si", 0.1667, 0.8333, 0.3894], ["Si", 0.0, 0.0, 0.3894], ["Si", 0.1667, 0.3333, 0.3894], ["Si", 0.3333, 0.6667, 0.3894], ["Si", 0.3333, 0.1667, 0.3894], ["Si", 0.5, 0.5, 0.3894], ["Si", 0.6667, 0.8333, 0.3894], ["Si", 0.5, 1.0, 0.3894], ["Si", 0.6667, 0.3333, 0.3894], ["Si", 0.8333, 0.6667, 0.3894], ["Si", 0.8333, 0.1667, 0.3894], ["C", 0.1667, 0.6667, 0.3752], ["C", 0.3333, 0.0, 0.3752], ["C", 0.1667, 0.1667, 0.3752], ["C", 0.3333, 0.5, 0.3752], ["C", 0.5, 0.8333, 0.3752], ["C", 0.5, 0.3333, 0.3752], ["C", 0.6667, 0.6667, 0.3752], ["C", 0.8333, 0.0, 0.3752], ["C", 0.6667, 0.1667, 0.3752], ["C", 0.8333, 0.5, 0.3752], ["C", 0.0, 0.8333, 0.3752], ["C", 0.0, 0.3333, 0.3752], ["H", 0.1667, 0.6667, 0.3512], ["H", 0.3333, 0.0, 0.3512], ["H", 0.1667, 0.1667, 0.3512], ["H", 0.3333, 0.5, 0.3512], ["H", 0.5, 0.8333, 0.3512], ["H", 0.5, 0.3333, 0.3512], ["H", 0.6667, 0.6667, 0.3512], ["H", 0.8333, 0.0, 0.3512], ["H", 0.6667, 0.1667, 0.3512], ["H", 0.8333, 0.5, 0.3512], ["H", 0.0, 0.8333, 0.3512], ["H", 0.0, 0.3333, 0.3512], ["Si", 0.9971, 0.497, 0.9988], ["Si", 0.1684, 0.8347, 0.0003], ["Si", 0.0009, 0.0033, 0.9993], ["Si", 0.165, 0.3355, 0.9999], ["Si", 0.335, 0.6703, 0.9998], ["Si", 0.3352, 0.1705, 0.9992], ["Si", 0.499, 0.4985, 0.0009], ["Si", 0.6668, 0.8375, 0.9997], ["Si", 0.5024, 0.0017, 0.9999], ["Si", 0.6621, 0.3325, 0.9985], ["Si", 0.83, 0.6672, 0.0009], ["Si", 0.8327, 0.1682, 0.0005], ["C", 0.1653, 0.6666, 0.0132], ["C", 0.3348, 0.0026, 0.0131], ["C", 0.1678, 0.1691, 0.0131], ["C", 0.3327, 0.5014, 0.0134], ["C", 0.5, 0.8358, 0.0145], ["C", 0.4982, 0.3334, 0.0147], ["C", 0.6642, 0.6679, 0.0143], ["C", 0.8353, 0.0017, 0.0141], ["C", 0.666, 0.1685, 0.014], ["C", 0.8315, 0.4999, 0.0129], ["C", 0.0007, 0.8352, 0.0135], ["C", 0.9996, 0.3338, 0.0144], ["Si", 0.1661, 0.6664, 0.0561], ["Si", 0.3341, 0.0007, 0.0562], ["Si", 0.1668, 0.1672, 0.0562], ["Si", 0.333, 0.5001, 0.0563], ["Si", 0.5002, 0.834, 0.0565], ["Si", 0.4995, 0.333, 0.0566], ["Si", 0.6659, 0.6669, 0.0566], ["Si", 0.8338, 0.0001, 0.0564], ["Si", 0.6663, 0.1669, 0.0563], ["Si", 0.8328, 0.4994, 0.0559], ["Si", 0.0, 0.8336, 0.0564], ["Si", 0.9998, 0.3332, 0.0565], ["C", 0.1667, 0.5, 0.0706], ["C", 0.3333, 0.8333, 0.0706], ["C", 0.1667, 1.0, 0.0706], ["C", 0.3333, 0.3333, 0.0706], ["C", 0.5, 0.6667, 0.0706], ["C", 0.5, 0.1667, 0.0706], ["C", 0.6667, 0.5, 0.0706], ["C", 0.8333, 0.8333, 0.0706], ["C", 0.6667, 1.0, 0.0706], ["C", 0.8333, 0.3333, 0.0706], ["C", 0.0, 0.6667, 0.0706], ["C", 0.0, 0.1667, 0.0706], ["Si", 0.1667, 0.5, 0.1131], ["Si", 0.3333, 0.8333, 0.1131], ["Si", 0.1667, 1.0, 0.1131], ["Si", 0.3333, 0.3333, 0.1131], ["Si", 0.5, 0.6667, 0.1131], ["Si", 0.5, 0.1667, 0.1131], ["Si", 0.6667, 0.5, 0.1131], ["Si", 0.8333, 0.8333, 0.1131], ["Si", 0.6667, 1.0, 0.1131], ["Si", 0.8333, 0.3333, 0.1131], ["Si", 0.0, 0.6667, 0.1131], ["Si", 0.0, 0.1667, 0.1131], ["C", 0.1667, 0.6667, 0.1273], ["C", 0.3333, 0.0, 0.1273], ["C", 0.1667, 0.1667, 0.1273], ["C", 0.3333, 0.5, 0.1273], ["C", 0.5, 0.8333, 0.1273], ["C", 0.5, 0.3333, 0.1273], ["C", 0.6667, 0.6667, 0.1273], ["C", 0.8333, 0.0, 0.1273], ["C", 0.6667, 0.1667, 0.1273], ["C", 0.8333, 0.5, 0.1273], ["C", 0.0, 0.8333, 0.1273], ["C", 0.0, 0.3333, 0.1273], ["Si", 0.1667, 0.6667, 0.1697], ["Si", 0.3333, 0.0, 0.1697], ["Si", 0.1667, 0.1667, 0.1697], ["Si", 0.3333, 0.5, 0.1697], ["Si", 0.5, 0.8333, 0.1697], ["Si", 0.5, 0.3333, 0.1697], ["Si", 0.6667, 0.6667, 0.1697], ["Si", 0.8333, 0.0, 0.1697], ["Si", 0.6667, 0.1667, 0.1697], ["Si", 0.8333, 0.5, 0.1697], ["Si", 0.0, 0.8333, 0.1697], ["Si", 0.0, 0.3333, 0.1697], ["C", 1.0, 0.5, 0.1837], ["C", 0.1667, 0.8333, 0.1837], ["C", 0.0, 0.0, 0.1837], ["C", 0.1667, 0.3333, 0.1837], ["C", 0.3333, 0.6667, 0.1837], ["C", 0.3333, 0.1667, 0.1837], ["C", 0.5, 0.5, 0.1837], ["C", 0.6667, 0.8333, 0.1837], ["C", 0.5, 1.0, 0.1837], ["C", 0.6667, 0.3333, 0.1837], ["C", 0.8333, 0.6667, 0.1837], ["C", 0.8333, 0.1667, 0.1837], ["Si", 1.0, 0.5, 0.2262], ["Si", 0.1667, 0.8333, 0.2262], ["Si", 0.0, 0.0, 0.2262], ["Si", 0.1667, 0.3333, 0.2262], ["Si", 0.3333, 0.6667, 0.2262], ["Si", 0.3333, 0.1667, 0.2262], ["Si", 0.5, 0.5, 0.2262], ["Si", 0.6667, 0.8333, 0.2262], ["Si", 0.5, 1.0, 0.2262], ["Si", 0.6667, 0.3333, 0.2262], ["Si", 0.8333, 0.6667, 0.2262], ["Si", 0.8333, 0.1667, 0.2262], ["C", 0.1667, 0.6667, 0.2404], ["C", 0.3333, 0.0, 0.2404], ["C", 0.1667, 0.1667, 0.2404], ["C", 0.3333, 0.5, 0.2404], ["C", 0.5, 0.8333, 0.2404], ["C", 0.5, 0.3333, 0.2404], ["C", 0.6667, 0.6667, 0.2404], ["C", 0.8333, 0.0, 0.2404], ["C", 0.6667, 0.1667, 0.2404], ["C", 0.8333, 0.5, 0.2404], ["C", 0.0, 0.8333, 0.2404], ["C", 0.0, 0.3333, 0.2404], ["H", 0.1667, 0.6667, 0.2644], ["H", 0.3333, 0.0, 0.2644], ["H", 0.1667, 0.1667, 0.2644], ["H", 0.3333, 0.5, 0.2644], ["H", 0.5, 0.8333, 0.2644], ["H", 0.5, 0.3333, 0.2644], ["H", 0.6667, 0.6667, 0.2644], ["H", 0.8333, 0.0, 0.2644], ["H", 0.6667, 0.1667, 0.2644], ["H", 0.8333, 0.5, 0.2644], ["H", 0.0, 0.8333, 0.2644], ["H", 0.0, 0.3333, 0.2644], ["Al", 0.0121, 0.8428, 0.6745], ["N", 0.0583, 0.367, 0.7286], ["O", 0.0155, 0.0068, 0.9618], ["O", 0.3297, 0.9653, 0.7811], ["Zr", 0.6751, 0.1976, 0.6814], ["O", 0.4002, 0.7738, 0.8496], ["O", 0.8922, 0.7569, 0.7061], ["O", 0.8239, 0.1621, 0.9642], ["O", 0.6519, 0.4898, 0.9158], ["O", 0.6672, 0.758, 0.8596], ["Zr", 0.6361, 0.6746, 0.9374], ["Al", 0.1794, 0.6672, 0.6758], ["N", 0.4864, 0.3459, 0.7538], ["N", 0.1991, 0.2091, 0.8622], ["Al", 0.8223, 0.7625, 0.8746], ["O", 0.4587, 0.0981, 0.7066], ["Al", 0.678, 0.4122, 0.7669], ["O", 0.1664, 0.3189, 0.6529], ["Al", 0.1697, 0.5684, 0.7333], ["O", 0.5084, 0.0008, 0.9616], ["O", 0.953, 0.0522, 0.7234], ["O", 0.7594, 0.613, 0.7498], ["O", 0.4864, 0.6894, 0.9087], ["Al", 0.4841, 0.6989, 0.8687], ["O", 0.7299, 0.5114, 0.8017], ["Al", 0.6821, 0.0169, 0.9449], ["O", 0.6562, 0.3417, 0.6499], ["O", 0.6138, 0.9459, 0.8011], ["O", 0.853, 0.1643, 0.7731], ["O", 0.6371, 0.3241, 0.9628], ["Al", 0.7942, 0.0408, 0.7424], ["O", 0.2476, 0.2819, 0.7041], ["Al", 0.5827, 0.2335, 0.8746], ["O", 0.0034, 0.8601, 0.7623], ["Zr", 0.348, 0.0038, 0.9313], ["Al", 0.6226, 0.7982, 0.7876], ["O", 0.1563, 0.334, 0.9624], ["O", 0.3186, 0.7011, 0.7089], ["N", 0.8619, 0.1195, 0.8448], ["Al", 0.6727, 0.502, 0.6697], ["O", 0.8534, 0.4464, 0.753], ["N", 0.4919, 0.48, 0.6529], ["O", 0.2166, 0.3636, 0.7939], ["Al", 0.5109, 0.341, 0.9384], ["O", 0.9634, 0.9132, 0.8585], ["O", 0.3399, 0.6597, 0.6529], ["Al", 0.3428, 0.6983, 0.926], ["N", 0.0043, 0.246, 0.9102], ["O", 0.0617, 0.6262, 0.7108], ["N", 0.8366, 0.1921, 0.6574], ["Al", 0.8801, 0.5718, 0.7219], ["O", 0.1751, 0.848, 0.9626], ["Al", 0.4754, 0.7041, 0.7261], ["O", 0.3418, 0.6771, 0.9637], ["O", 0.424, 0.5176, 0.8574], ["Al", 0.7994, 0.5042, 0.8954], ["O", 0.8244, 0.6823, 0.9641], ["Zr", 0.6164, 0.5673, 0.8324], ["Zr", 0.9981, 0.8254, 0.9371], ["Al", 0.3217, 0.3187, 0.6683], ["O", 0.0094, 0.7276, 0.8058], ["O", 0.6894, 0.0445, 0.9067], ["O", 0.0405, 0.5217, 0.6537], ["O", 0.9075, 0.3638, 0.8089], ["Zr", 0.1549, 0.9436, 0.7983], ["O", 0.1611, 0.9703, 0.7008], ["Al", 0.1482, 0.0198, 0.8694], ["O", 0.3504, 0.5589, 0.7495], ["O", 0.3303, 0.1649, 0.6531], ["N", 0.7982, 0.5939, 0.8593], ["O", 0.4898, 0.1845, 0.9095], ["Al", 0.377, 0.351, 0.8746], ["O", 0.2195, 0.1122, 0.7565], ["Al", 0.2958, 0.5529, 0.788], ["O", 0.9966, 0.9774, 0.6537], ["Zr", 0.0026, 0.2298, 0.6939], ["O", 0.9728, 0.6464, 0.9096], ["O", 0.9944, 0.4805, 0.9627], ["O", 0.0432, 0.0595, 0.8099], ["Zr", 0.087, 0.2431, 0.8304], ["O", 0.3422, 0.1771, 0.9613], ["Al", 0.8389, 0.1726, 0.8864], ["O", 0.7339, 0.4391, 0.6999], ["Al", 0.8647, 0.9499, 0.83], ["O", 0.4945, 0.0278, 0.6541], ["Al", 0.071, 0.9834, 0.7324], ["N", 0.562, 0.6307, 0.7029], ["O", 0.7665, 0.1417, 0.7143], ["Al", 0.0551, 0.395, 0.938], ["N", 0.6647, 0.8464, 0.9613], ["Zr", 0.2966, 0.3339, 0.748], ["O", 0.5246, 0.3448, 0.8567], ["O", 0.3588, 0.3378, 0.9144], ["Al", 0.3813, 0.9173, 0.8597], ["Al", 0.7269, 0.7263, 0.724], ["O", 0.617, 0.2206, 0.779], ["O", 0.4753, 0.6348, 0.8016], ["Al", 0.9551, 0.3644, 0.7666], ["Al", 0.858, 0.7124, 0.783], ["O", 0.822, 0.7965, 0.9124], ["O", 0.6453, 0.813, 0.6515], ["N", 0.7686, 0.785, 0.8062], ["N", 0.1765, 0.8304, 0.657], ["N", 0.1555, 0.9987, 0.9108], ["Zr", 0.4351, 0.1308, 0.7518], ["O", 0.7764, 0.3302, 0.8816], ["O", 0.5459, 0.088, 0.8506], ["N", 0.3079, 0.8339, 0.9025], ["O", 0.0812, 0.5879, 0.8574], ["N", 0.657, 0.8393, 0.746], ["Al", 0.5046, 0.6561, 0.6669], ["Al", 0.321, 0.0125, 0.6768], ["Zr", 0.9278, 0.5448, 0.8295], ["O", 0.239, 0.9525, 0.8458], ["O", 0.1402, 0.5603, 0.7744], ["O", 0.5065, 0.4922, 0.9636], ["Zr", 0.7103, 0.1419, 0.8121], ["Al", 0.1308, 0.659, 0.893], ["O", 0.8282, 0.6581, 0.6522], ["Zr", 0.1464, 0.1887, 0.9268], ["O", 0.1751, 0.5489, 0.9149]]}, "definitions": "The barrier for holes is the channel's valence edge less the insulator's, and that for electrons is the insulator's conduction edge less the channel's. By our own rule, the glass's valence edge passes over one filled level for every 20 anions, which in oxides usually puts it 0.2 to 0.7 eV under the highest, and with nitrogen can put it further. Its conduction edge passes over up to as many empty levels that are spread over fewer than ten atoms.", "run_times": ["r²SCAN and HSE06 on the channel's crystal (8 atoms): 8 s on 16 vCPUs (Intel Xeon).", "melt, quench and vibrations of the glass with PET-MAD, 6 runs (115 atoms): 2,243 to 3,361 s each on 4 vCPUs (AMD EPYC).", "r²SCAN relaxation of the glass in the DFT code, 6 runs (115 atoms): 124 to 427 s each on 16 vCPUs (AMD EPYC).", "levels of the glass in the DFT code, once with HSE06 and twice with dielectric-dependent PBE0, 6 runs (115 atoms): 169 to 324 s each on 16 vCPUs (AMD EPYC, Intel Xeon).", "melt and quench of the insulator on the channel with PET-MAD, 10 runs (289 atoms): 1,290 to 4,561 s each on 16 vCPUs (AMD EPYC).", "r²SCAN relaxation of the stack in the DFT code, 10 runs (385 atoms): 181 to 527 s each on 16 vCPUs (AMD EPYC, Intel Xeon)."]}